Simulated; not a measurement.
{"material": "amorphous Sn₇₉In₂₁ oxide", "family": "amorphous oxide semiconductors", "design": {"base": "Sn", "second": "In", "second_percent": 21, "third": null, "third_percent": 0, "fourth": null, "fourth_percent": 0}, "nominal_atomic_percent": {"In": 7.25, "O": 65.46, "Sn": 27.29}, "method": "One cell of this glass, which learned potentials quenched from the melt and DFT then relaxed. One cell's values scatter about the glass's. Springs kept the hot anions from pairing. So fast a quench leaves more disorder than a real glass has, and the composition may really crystallise or unmix. VASP then calculated the cells in r²SCAN+rVV10 at one k-point, without spin. A cell counts as relaxed if no force is over 0.15 eV/Å. A learned potential proposes how the ions follow a strain or a field, and directions in which it slides are pinned. That can leave one cell's modulus a fifth too high. The moduli are Voigt's averages, an upper bound. Neighbours are counted within 1.32 times the cation's usual distance to its three nearest anions, and their means are over the cations. The mean bond length averages each kind of bond's median. The formation energy is from the elements' crystals and molecules, whose runs had their own cutoff and k-meshes, with no correction. The electrons' responses are plain r²SCAN's. The spectrum is of independent electrons on a finer mesh, with the empty bands raised by HSE06's shift. Tauc's line is fitted where α is 30,000 to 200,000 per cm, and no gap is given where it ends well below the cells' lowest transitions. The index is at 633 nm, from ε∞ in a finite field, with that spectrum's dispersion.", "check_against_measurements": {"summary": "Against measurements on dense films and bulk glasses of oxides and oxynitrides, this method's mean error, and its root-mean-square error in a change, were: density 1% low and 5% (45 cases); Young's modulus 18% low and 21% (29 cases); index 1% high and 3% (34 cases); dielectric constant κ 3% low and 37% (76 cases); Tauc gap 13% low and 23% (31 cases, and 1 with no value). Over amorphous materials of all sorts, they were 1% high and 2% for 50 bond lengths, and 1% high and 13% for 53 coordination numbers. No formation energy or thermal conductivity was compared.", "properties": {"density": {"bar": "met", "least_change_taken_as_resolved": "12%"}, "Young's modulus": {"bar": "missed, with an error in a change of 21% (23% among films), against a bar of 11% and 64% for predicting no change", "least_change_taken_as_resolved": "26%"}, "refractive index": {"bar": "missed, with an error in a change of 4.1% among films, against a bar of 3.5% and 19% for predicting no change", "least_change_taken_as_resolved": "7%"}, "dielectric constant κ": {"bar": "missed, with an error in a change of 37% (45% among films), against a bar of 15% and 90% for predicting no change", "least_change_taken_as_resolved": "57%"}, "mean bond length": {"bar": "missed, with an error in a change of 2.7% among films, against a bar of 2% and 22% for predicting no change", "least_change_taken_as_resolved": "4%"}, "mean coordination number": {"bar": "missed, with an error in a change of 13% (15% among films), against a bar of 10% and 69% for predicting no change", "least_change_taken_as_resolved": "17%"}}}, "atoms_in_the_cell": {"In": 8, "O": 68, "Sn": 28}, "density_g_per_cm3": 6.535, "mean_coordination": 5.861, "mean_bond_length_angstrom": 2.086, "formation_energy_ev_per_atom": -1.724, "failures": ["It gave no elastic constants. They came out unstable, which this method's noise can cause."], "structure_from_the_learned_potential": {"cubic_cell_side_angstrom": 11.121, "positions_angstrom": {"In": [[0.451, 10.874, 8.668], [8.942, 4.659, 9.474], [1.253, 4.114, 8.871], [4.194, 10.987, 3.097], [3.118, 1.569, 7.054], [8.754, 4.397, 3.456], [9.467, 6.3, 6.179], [1.685, 5.289, 4.551]], "O": [[8.52, 2.628, 2.353], [6.878, 4.48, 10.178], [4.676, 9.266, 10.12], [1.935, 8.961, 4.65], [2.244, 5.996, 8.689], [10.735, 8.672, 10.119], [10.419, 3.663, 8.232], [4.79, 9.635, 4.627], [0.126, 6.82, 4.876], [2.148, 0.15, 3.592], [7.17, 10.612, 6.609], [10.884, 7.161, 7.462], [7.866, 7.652, 6.629], [1.255, 4.392, 6.394], [9.824, 6.404, 0.984], [1.468, 9.032, 8.14], [7.124, 10.98, 2.142], [1.798, 5.334, 0.965], [1.467, 10.576, 1.047], [2.891, 1.852, 1.661], [3.607, 10.636, 6.996], [9.121, 1.874, 6.527], [4.679, 1.44, 8.484], [5.582, 8.497, 7.571], [9.419, 10.977, 8.319], [8.646, 6.49, 4.042], [7.247, 5.508, 2.135], [4.592, 10.901, 1.044], [5.245, 5.578, 8.243], [5.966, 8.234, 1.501], [1.052, 1.589, 7.539], [3.157, 2.223, 5.047], [2.326, 3.913, 3.134], [10.742, 5.028, 2.89], [9.394, 4.253, 5.559], [10.144, 0.021, 1.88], [6.384, 10.956, 9.612], [0.833, 7.812, 2.023], [0.065, 2.21, 4.584], [10.855, 10.117, 6.343], [10.887, 1.065, 10.367], [9.655, 3.638, 0.065], [3.886, 4.968, 5.297], [11.074, 5.609, 9.961], [5.024, 3.669, 2.486], [2.378, 0.092, 9.867], [10.478, 9.157, 3.698], [7.096, 3.303, 4.481], [5.393, 1.349, 3.972], [7.607, 8.996, 4.102], [7.993, 5.159, 7.558], [5.68, 3.293, 6.599], [1.886, 3.228, 10.662], [8.723, 8.27, 1.948], [4.261, 5.726, 0.943], [4.732, 3.367, 10.928], [8.636, 0.395, 4.338], [7.988, 1.426, 11.106], [3.193, 8.949, 2.165], [0.358, 2.447, 1.655], [2.947, 6.547, 3.383], [2.334, 7.929, 10.789], [3.365, 3.648, 8.087], [8.086, 9.615, 10.826], [7.378, 2.566, 8.475], [5.688, 7.222, 4.616], [8.142, 6.813, 9.656], [2.793, 7.161, 6.217]], "Sn": [[9.134, 7.968, 11.001], [4.826, 3.325, 4.59], [0.877, 8.396, 6.261], [10.319, 7.129, 2.97], [9.095, 10.994, 6.271], [5.348, 3.32, 8.914], [1.634, 2.077, 3.44], [6.264, 9.94, 0.416], [6.803, 6.845, 8.146], [4.878, 10.419, 8.43], [8.042, 0.816, 9.295], [5.994, 4.658, 0.845], [3.23, 3.826, 1.206], [0.892, 7.39, 9.285], [2.733, 7.038, 1.45], [10.954, 2.901, 6.414], [1.529, 1.344, 0.171], [1.154, 9.671, 2.845], [3.493, 5.491, 7.196], [9.706, 1.704, 0.887], [3.716, 7.936, 4.555], [6.993, 7.376, 2.97], [6.462, 8.947, 5.738], [8.848, 10.086, 2.883], [7.691, 3.347, 6.537], [11.049, 4.788, 0.829], [7.246, 1.505, 3.363], [3.067, 9.794, 0.087]]}}, "structure_relaxed_by_dft": {"cubic_cell_side_angstrom": 11.064, "positions_angstrom": {"In": [[0.434, 10.794, 8.623], [8.908, 4.664, 9.433], [1.247, 4.088, 8.824], [4.169, 10.942, 3.062], [3.08, 1.53, 7.004], [8.725, 4.376, 3.456], [9.418, 6.277, 6.165], [1.652, 5.246, 4.5]], "O": [[8.46, 2.633, 2.338], [6.862, 4.495, 10.118], [4.654, 9.182, 10.056], [1.928, 8.915, 4.609], [2.244, 5.964, 8.662], [10.705, 8.661, 10.077], [10.351, 3.641, 8.202], [4.777, 9.587, 4.58], [0.13, 6.796, 4.869], [2.122, 0.151, 3.575], [7.093, 10.579, 6.578], [10.834, 7.123, 7.446], [7.837, 7.647, 6.617], [1.237, 4.379, 6.36], [9.766, 6.368, 0.997], [1.49, 8.989, 8.097], [7.057, 10.937, 2.135], [1.81, 5.294, 0.935], [1.439, 10.503, 1.021], [2.89, 1.815, 1.641], [3.568, 10.548, 6.924], [9.064, 1.852, 6.505], [4.628, 1.399, 8.451], [5.525, 8.436, 7.529], [9.359, 10.879, 8.279], [8.605, 6.46, 4.04], [7.212, 5.471, 2.147], [4.565, 10.868, 1.009], [5.215, 5.55, 8.197], [5.942, 8.187, 1.474], [1.022, 1.56, 7.495], [3.108, 2.225, 5.021], [2.359, 3.888, 3.098], [10.724, 5.004, 2.902], [9.356, 4.231, 5.543], [10.092, 0.042, 1.876], [6.358, 10.863, 9.537], [0.839, 7.761, 2.012], [0.044, 2.213, 4.545], [10.792, 10.048, 6.297], [10.804, 1.058, 10.305], [9.593, 3.63, 0.077], [3.875, 4.959, 5.264], [11.007, 5.588, 9.92], [5.046, 3.597, 2.46], [2.359, 0.088, 9.792], [10.419, 9.127, 3.683], [7.052, 3.31, 4.476], [5.349, 1.333, 4.001], [7.575, 8.955, 4.092], [7.936, 5.147, 7.516], [5.64, 3.261, 6.58], [1.908, 3.19, 10.585], [8.678, 8.238, 1.942], [4.276, 5.681, 0.927], [4.744, 3.303, 10.856], [8.568, 0.416, 4.323], [7.904, 1.44, 11.062], [3.2, 8.901, 2.148], [0.359, 2.455, 1.64], [2.943, 6.498, 3.358], [2.325, 7.884, 10.73], [3.334, 3.616, 8.03], [8.084, 9.619, 10.801], [7.333, 2.539, 8.44], [5.662, 7.165, 4.596], [8.103, 6.826, 9.612], [2.793, 7.147, 6.197]], "Sn": [[9.107, 7.956, 10.957], [4.784, 3.31, 4.567], [0.891, 8.349, 6.23], [10.271, 7.105, 2.976], [9.028, 10.921, 6.241], [5.302, 3.276, 8.845], [1.621, 2.071, 3.414], [6.234, 9.901, 0.4], [6.759, 6.822, 8.117], [4.837, 10.345, 8.365], [8.005, 0.8, 9.262], [6.002, 4.602, 0.838], [3.239, 3.782, 1.168], [0.897, 7.354, 9.241], [2.748, 6.99, 1.431], [10.887, 2.882, 6.384], [1.515, 1.329, 0.16], [1.141, 9.624, 2.822], [3.469, 5.466, 7.159], [9.64, 1.712, 0.879], [3.699, 7.895, 4.522], [6.957, 7.338, 2.957], [6.415, 8.903, 5.71], [8.788, 10.054, 2.868], [7.652, 3.331, 6.52], [10.999, 4.765, 0.838], [7.179, 1.522, 3.345], [3.056, 9.742, 0.069]]}}, "run_times": ["melt and quench on the learned potential PET-MAD-S 1.6 (with VASP's single points, to correct its pressure), 5 runs (96 to 101 atoms): 2,582 to 5,654 s each on 16 vCPUs (AMD EPYC, Intel Xeon).", "r²SCAN+rVV10 relaxation in VASP, 6 runs (96 to 104 atoms): 440 to 1,676 s each on 16 vCPUs (AMD EPYC).", "r²SCAN response to a field in VASP, 4 runs (96 to 101 atoms): 2,076 to 3,728 s each on 16 vCPUs (AMD EPYC).", "r²SCAN+rVV10 force constants in VASP, 4 runs (96 to 101 atoms): 723 to 1,370 s each on 16 vCPUs (AMD EPYC).", "r²SCAN+rVV10 elastic constants in VASP, 5 runs (96 to 101 atoms): 997 to 1,941 s each on 16 vCPUs (AMD EPYC).", "HSE06 levels in VASP, 4 runs (96 to 101 atoms): 214 to 506 s each on 16 vCPUs (AMD EPYC, Intel Xeon).", "r²SCAN optical spectrum in VASP, 4 runs (96 to 101 atoms): 1,127 to 2,059 s each on 16 vCPUs (AMD EPYC, Intel Xeon).", "melt and quench on the learned potential PET-MAD-S 1.6 (104 atoms): 4,883 s on 16 vCPUs (Intel Xeon).", "r²SCAN+rVV10 elastic constants in VASP, with no result: 1,453 s on 16 vCPUs (Intel Xeon)."]}